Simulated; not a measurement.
{"formula": "La2Pt4CuGe3", "space_group": "P-4m2", "property": "Bader charges", "method": {"name": "r²SCAN, with Bader's analysis of the density", "program": "our DFT code", "known_error": "In our tests on over 100 crystals, our DFT code's and VASP's mean charges of an element differed by 0.01 e in the median, and by about 0.3 e at most, in perchlorates, where our DFT code's match a calculation with all the electrons."}, "notes": ["Sites are numbered by element in the order of the structure's list, and are given only where an element's atoms differ by 0.05 e or more.", "A Bader charge is not an oxidation state: in a salt it's usually smaller, and in an alloy it also counts how the atoms share the space.", "Our own script averages the atoms' charges, and gives any maximum of the density on a bond between two like atoms of a non-metal or metalloid to those atoms.", "Electrons between the atoms, as in an electride, count as an atom's unless the density has a maximum there.", "The values leave out spin–orbit coupling."], "values": {"mean_charges_e": {"La": 1.68, "Pt": -1.07, "Cu": 0.11, "Ge": 0.27}, "charges_of_unlike_sites_e": {"Pt1": -0.88, "Pt2": -0.91, "Pt3": -1.24, "Ge1": 0.15, "Ge2": 0.33}, "mean_basin_volumes_Å3": {"La": 20.8, "Pt": 22.8, "Cu": 13.0, "Ge": 15.4}}, "structure": {"cell": {"a": 4.368, "c": 10.052}, "sites": [["La", "2g", 0, 0.5, 0.2594], ["Pt", "1a", 0, 0, 0], ["Pt", "1b", 0.5, 0.5, 0], ["Pt", "2g", 0, 0.5, 0.6261], ["Cu", "1c", 0.5, 0.5, 0.5], ["Ge", "1d", 0, 0, 0.5], ["Ge", "2g", 0, 0.5, 0.8704]], "relaxed_in": "r²SCAN", "starting_structure": "a calculated one from the Alexandria database"}, "ground_state": {"method": "r²SCAN", "program": "our DFT code", "energy_above_hull_meV_per_atom": 8, "magnetic_order": "none"}, "run_times": {"this_property": ["Our DFT code, r²SCAN single point with Bader charges (10 atoms, 486 k-points): 53 s on 4 vCPUs (AMD EPYC)."]}}